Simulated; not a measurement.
{"formula": "LaNiSi", "space_group": "P2_1/c", "property": "optical response and colour of a metal", "method": {"name": "r²SCAN", "program": "dft", "known_error": "In our tests on 21 metals, its reflectance near 633 nm missed the measured one by 4 percentage points in the median, but by 19 to 28 in copper, TiN and AuAl₂, and in an earlier test by 38 in VN."}, "notes": ["The spectrum is that of independent particles, without local fields or spin–orbit coupling. The free electrons' damping isn't calculated, but taken as 0.1 eV. The transitions between bands are smeared by 0.1 eV, and their lifetimes, which would smooth peaks and dips, are left out.", "A reflectance is a flat surface's at normal incidence, and the colour is that of its mirror reflection in daylight. They and ε are means over polarisations. The film is free-standing and has that mean ε, and the sunlight is AM1.5G. The sphere is far smaller than the wavelength, and a value for a range is a mean over photon energy.", "r²SCAN misplaces the f levels of La, so the transitions from or to them are unreliable.", "The lowest plasmon is taken as the first energy at which ε₁ rises through zero with an ε₂ under 2, or under 5 if that zero is sharp. The strongest peak of energy loss can lie far higher. Over 8 eV ε₁ often grazes zero, so the plasmon can be many eV wide, and another zero could have counted. Its energy hasn't been tested against measurement."], "structure": {"cell": {"a": 6.088, "b": 6.27, "c": 7.436, "beta": 121.65}, "sites": [["La", "4e", 0.1951, 0.1357, 0.3968], ["Ni", "4e", 0.3874, 0.6027, 0.3282], ["Si", "4e", 0.3001, 0.6473, 0.5872]], "relaxed_in": "r²SCAN", "starting_structure": "a calculated one from the Alexandria database"}, "values": {"unscreened_plasma_energy_of_free_electrons_eV": 2.57, "least_unscreened_plasma_energy_over_polarisations_eV": 2.32, "polarisation_of_plasmon_and_onset": "in the direction in which the crystal conducts best", "lowest_plasmon_eV": 13.84, "interband_onset_eV": null, "reflectance_percent": {"450 nm": 47, "550 nm": 52, "633 nm": 49, "650 nm": 49}, "permittivity_at_633_nm": {"ε1": 3.4, "ε2": 17}, "interband_ε2": {"0.5 eV": 59, "0.75 eV": 38, "1 eV": 28, "1.25 eV": 27, "1.5 eV": 23, "2 eV": 18, "3 eV": 12, "5 eV": 8.7}, "colour_CIELAB": {"L*": 77, "a*": -3, "b*": 4, "C*": 5}, "sunlight_absorbed_by_an_opaque_piece_percent": 46, "daylight_through_a_10_nm_film_percent": 25, "width_of_hyperbolic_range_eV": 0.0, "absorption_of_a_small_sphere_in_water_um2_per_um3": {"400 to 700 nm": 17, "700 to 1350 nm": 5.9}, "mean_interband_ε2_from_800_to_2500_nm": 32}, "ground_state": {"method": "r²SCAN", "program": "dft", "energy_above_hull_meV_per_atom": 0, "magnetic_order": "none"}, "notes_on_the_results": {"notes": ["The free electrons' plasma energy is 2.57 eV (2.9 nearly perpendicular to the ab plane, 2.5 at 6° from a and 2.3 along b). The plasmon is given for light polarised in the direction in which the crystal conducts best. That polarisation's ε₁ first rises through zero at 1.18 eV, but with an ε₂ of 28 that is too damped to count as a plasmon. The lowest zero that is sharp, or has little loss, is the plasmon at 13.84 eV.", "For light polarised in the direction in which the crystal conducts best, the ε₂ of the transitions between bands is already over 1 at 0.3 eV, the lowest energy that is looked at, so no onset is given. A clear window, in which it stays under 1 just above the plasmon, is looked for only where the plasmon lies under 5 eV.", "At 633 nm, by axis, ε is −0.14 + 16i along c, 2.8 + 16i along b and 7.6 + 20i perpendicular to the bc plane. Depending on the polarisation, the reflectance runs from 47 to 50%, a contrast of 3 points.", "The absorption of a small sphere of it in water has no strong, clear peak between 0.5 and 5 eV, but rises to 58 μm² per μm³ by 5 eV. The sphere's plasmon needs ε₁ near −3.5 and a small ε₂.", "From 2.17 eV to 4.09 eV, ε₁ is negative for one polarisation and positive for another, and that is the widest of several such stretches. But to count as hyperbolic it has to be larger in size than ε₂ in both, and no such range is 0.05 eV wide. Within that stretch it comes nearest at 2.48 eV, where ε is −2.5 + 15i at 51° from c and 1.8 + 14i along b."]}, "run_times": {"this_property": ["r²SCAN single point with independent-particle optics (12 atoms, 252 k-points, 206 bands, k·p interpolation between the k-points): 2.5 min on 16 vCPUs (Intel Xeon)."]}}